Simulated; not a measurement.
{"formula": "NbOCl3", "space_group": "P-42_1m", "property": "second-order optical susceptibility", "method": {"name": "r²SCAN perturbation theory to third order, for the electrons at low frequency with the ions held, on the structure from r²SCAN+rVV10", "program": "The DFT code, with our own scripts for the figures over directions", "known_error": "In our tests on 17 crystals with gaps over 1.5 eV in r²SCAN, a main entry was typically 15% from the one measured with infrared light and at worst 3 times it, in NaNO₂, and small entries were far rougher."}, "notes": ["The response has local fields but no excitons, and keeps r²SCAN's own gap, which is about 3.2 eV on its k-mesh, though a mesh can miss the band edges.", "d is half of χ⁽²⁾, in Voigt's notation with x, y and z along a, b and c. Symmetry, and Kleinman's at low frequency, gives the entries that aren't listed, and all change sign in the inverted crystal.", "A powder's d is Kurtz and Perry's root mean square over orientations, which ignores phase matching. The largest d is a size, without its sign.", "Miller's ratio is the powder's d over the cube of the mean linear susceptibility.", "The remaining notes are on the crystal's structure and ground state.", "The gap of a halide in r²SCAN+rVV10 is typically 25 to 35% too narrow, by our tests."], "values": {"powder_d_pm_per_V": 0.22, "largest_d_with_pump_and_harmonic_polarised_alike_pm_per_V": 0.3, "light_polarised_for_that_d": "at θ = 55° from z and φ = 45° from x", "d_pm_per_V": {"d14": 0.26}, "refractive_indices_for_light_polarised": {"across c": 1.933, "along c": 2.02}, "miller_ratio_pm_per_V": 0.009}, "structure": {"cell": {"a": 10.84, "c": 3.879}, "sites": [["Nb", "4e", 0.1276, 0.6276, 0.2025], ["O", "4e", 0.1154, 0.6154, 0.746], ["Cl", "4e", 0.3939, 0.8939, 0.7393], ["Cl", "8f", 0.107, 0.8363, 0.2532]], "relaxed_in": "r²SCAN+rVV10", "starting_structure": "a measured one from the Crystallography Open Database"}, "ground_state": {"method": "r²SCAN+rVV10", "program": "dft", "energy_above_hull_meV_per_atom": 0, "magnetic_order": "none"}, "run_times": {"this_property": ["r²SCAN DFPT Raman tensors and χ⁽²⁾ with their ground state (20 atoms, 6 k-points, 48-point k-mesh for the density and further k-points of its own for the field's response): 2.0 min on 16 vCPUs (AMD EPYC)."]}}